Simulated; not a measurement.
{"formula": "Y3Bi2As", "space_group": "P-3m1", "property": "orbital make-up of the electronic states", "method": {"name": "r²SCAN+rVV10, with Löwdin's projections of the states", "program": "our DFT code", "known_error": "In our tests on 61 crystals, our DFT code and VASP agreed within 0.05 eV on a centre and 1 point on a share nine times in ten, but another choice of orbitals often changes a share by 10 to 60% of itself, and typically moves a centre by 0.1 eV, or by 0.3 for an early metal's d and 0.7 for a metal's p."}, "notes": ["Our DFT code projects the states on free atoms' orbitals, made orthogonal by Löwdin's method, and our own script averages over energy, so counts and shares are approximate.", "A shell's centre is the mean energy of the middle 80% of its filled states, over all its element's atoms, and its marks are the means around their 10% and 90% points. Its count includes its share of the bonds, so a formally empty shell has one too.", "Energies are from the Fermi level, and states are counted down to −17 eV. A shell may have gaps between its marks, so its centre is a mean and needn't be a level. Weight in a distant band can pull a mark far out, and the centre too.", "Densities of states are of both spins, and are converged to about 5%, except beside narrow peaks and in dips. Those at the Fermi level are averaged over about 0.1 eV, so beside a steep edge they take in its tail.", "The rest of the states lies in shells that aren't named, such as most elements' outer s, or in no orbital, as between the atoms. Most metals' empty p shells aren't projected on, so their neighbours' counts and shares take in part of that weight.", "The d shell of Y is wide enough to take in part of the neighbours' states, so its weight in the filled states and at the Fermi level can be too high.", "These states are calculated without spin–orbit coupling, which would split Bi 6p."], "structure": {"cell": {"a": 4.308, "c": 10.72}, "sites": [["Y", "1a", 0, 0, 0], ["Y", "2d", "1/3", "2/3", 0.3518], ["Bi", "2d", "1/3", "2/3", 0.8255], ["As", "1b", 0, 0, 0.5]], "relaxed_in": "r²SCAN+rVV10", "starting_structure": "a calculated one from the Open Quantum Materials Database"}, "values": {"filled_shells": {"Y 4d": {"electrons_per_atom": 1.9, "centre_eV": null, "lower_mark_eV": null, "upper_mark_eV": -1.0}, "Bi 6s": {"electrons_per_atom": 1.6, "centre_eV": -10.73, "lower_mark_eV": -11.2, "upper_mark_eV": -10.2}, "Bi 6p": {"electrons_per_atom": 3.9, "centre_eV": -2.18, "lower_mark_eV": -3.7, "upper_mark_eV": -1.0}, "As 4s": {"electrons_per_atom": 1.5, "centre_eV": -10.78, "lower_mark_eV": -11.2, "upper_mark_eV": -10.3}, "As 4p": {"electrons_per_atom": 4.0, "centre_eV": -2.77, "lower_mark_eV": -4.0, "upper_mark_eV": -1.6}}, "states_at_the_fermi_level_per_eV_per_atom": 0.13, "mean_states_per_eV_per_atom_in_ranges_from_the_fermi_level": {"−1.5 to 0 eV": 0.41, "−0.3 to 0 eV": 0.13, "0 to 0.3 eV": 0.15, "0 to 1.5 eV": 0.29}, "shares_at_the_fermi_level_percent": {"Y 4d": 61, "Bi 6p": 30, "As 4p": 6, "the rest": 3}, "states_at_the_fermi_level_per_eV_per_atom_of_its_element": {"Y 4d": 0.16, "Bi 6s": 0.001, "Bi 6p": 0.12, "As 4s": 0.001, "As 4p": 0.051}}, "ground_state": {"method": "r²SCAN+rVV10", "program": "our DFT code", "energy_above_hull_meV_per_atom": 28, "magnetic_order": "none"}, "notes_on_the_results": {"notes": ["Part of Y 4d lies far down, among the s bands, which pull its lower mark down to −8.4 eV, and can pull its centre too, which comes out at −2.60 eV, so neither is given as a value.", "Within 1.5 eV of the Fermi level the density of states, per eV and atom and averaged over about 0.1 eV, is highest (1.00) at the lower end of that range. Within 1.5 eV of the Fermi level it is lowest (0.13) at −0.10 eV.", "The remaining notes are on the crystal's structure and ground state.", "Spin–orbit coupling takes the ground state's density of states at the Fermi level from 0.13 to 0.17 per eV per atom."]}, "run_times": {"this_property": ["Our DFT code, r²SCAN+rVV10 single point with density of states (6 atoms, 400 k-points, 1,944-point k-mesh for the density of states): 14 s on 16 vCPUs (AMD EPYC)."]}}